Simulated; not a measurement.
{"formula": "ScGe2TaO8", "space_group": "I-4m2", "property": "surface energy and band edges", "of": {"face": "(1 0 0)", "termination": "O, with O at 0.08 Å and ScGe2TaO4 at 1.29 Å beneath it as cut"}, "method": {"name": "r²SCAN on a slab, with HSE06 for the band edges that are marked so", "program": "dft", "known_error": "In our tests on ten faces, ionisation energies were on average 0.4 eV off in HSE06 and 0.8 in r²SCAN, and up to 1.1 and 1.7 too low (MgO), and seven faces' affinities 0.3 and 0.4 eV off on average, and up to 0.9 and 1.2; the surface energy is untested."}, "notes": ["The band edges are the crystal's own, and leave out the face's states in the gap.", "The cut breaks 4.9 Sc–O (2.10 Å) and 4.9 Ta–O (2.03 Å) bonds per nm², for the two new faces together.", "The slab is bare and stoichiometric. A learned potential (PET-OMat) chose its cut and starting positions, from which r²SCAN relaxed it, with its middle held. A reconstruction may have been missed.", "The values leave out spin–orbit coupling.", "The remaining notes are on the crystal's structure and ground state.", "In a wide-gap oxide of Ti, V, Nb, Ta, Mo or W, the gap in r²SCAN is typically 0 to 15% below the measured edge of absorption, by our tests."], "values": {"surface_energy_J_per_m2": 0.92, "ionisation_energy_eV": 8.06, "electron_affinity_eV": 3.71, "ionisation_energy_hse06_eV": 8.9, "electron_affinity_hse06_eV": 3.33, "gap_at_face_eV": 3.67, "filled_surface_states_above_valence_top_eV": 0.51, "empty_surface_states_below_conduction_bottom_eV": 0.18, "tensile_surface_stress_averaged_over_directions_N_per_m": 3.4, "outer_atoms_move_out_from_slab_middle_A": {"O": -0.13}}, "structure": {"cell": {"a": 6.572, "c": 6.209}, "sites": [["Sc", "2a", 0, 0, 0], ["Ge", "2b", 0, 0, 0.5], ["Ge", "2c", 0, 0.5, 0.25], ["Ta", "2d", 0, 0.5, 0.75], ["O", "8i", 0.1965, 0, 0.3125], ["O", "8i", 0.3163, 0, 0.9526]], "relaxed_in": "r²SCAN", "starting_structure": "a calculated one from the Alexandria database", "slab": {"atoms": 72, "thickness_A": 19.7, "surface_cell": {"a": 6.21, "b": 6.57, "gamma": 90.0}}}, "ground_state": {"method": "r²SCAN", "program": "dft", "energy_above_hull_meV_per_atom": 76, "magnetic_order": "none"}, "run_times": {"this_property": ["The learned potential PET-OMat, first guess at the structure, which DFT may not use (12 atoms): 9 s on 4 vCPUs (Intel Xeon).", "The learned potential PET-OMat, screening and relaxations of candidate slabs, 5 runs (at most 128 atoms): from 98 s (1 face) to 9.2 min (13 faces) on 16 vCPUs (Intel Xeon), summing to 22 min.", "r²SCAN relaxation in a fixed cell, 6 runs (cell with vacuum): from 17 s (48 atoms, 9 k-points, 6 steps) to 92 s (60 atoms, 6 k-points, 6 steps) on 16 vCPUs, summing to 6.2 min.", "r²SCAN single point, 20 runs: from 10 s (60 atoms, 4 k-points, cell with vacuum) to 5.0 min (108 atoms, 40 k-points, cell with vacuum) on 16 vCPUs, summing to 27 min.", "r²SCAN single point, 6 runs: from 10 s (12 atoms, 128 k-points) to 47 s (48 atoms, 4 k-points, cell with vacuum) on 4 vCPUs (Intel Xeon), summing to 2.1 min.", "r²SCAN single point with band energies, 3 runs (cell with vacuum): from 74 s (96 atoms, 8 k-points, bands at 17 k-points) to 2.0 min (72 atoms, 16 k-points, bands at 16 k-points) on 16 vCPUs, summing to 5.0 min.", "r²SCAN single point with band energies, 2 runs (12 atoms, bands at 1 k-point): 20 s (32 k-points) and 21 s (4×4×4 k-mesh) on 4 vCPUs (Intel Xeon).", "HSE06 single point with band energies (12 atoms, 32 k-points, bands at 3 k-points): 15 s on 16 vCPUs (AMD EPYC).", "HSE06 single point, 3 runs (cell with vacuum): from 51 s (60 atoms, 4 k-points) to 77 s (48 atoms, 4 k-points) on 16 vCPUs, summing to 3.4 min.", "Together these used 17 vCPU-hours.", "These runs were for 5 cuts of its faces together."]}}